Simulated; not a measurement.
{"formula": "BaSi(PO4)2", "space_group": "C2/m", "property": "point defect", "of": {"defect": "O vacancy", "site": ["O", "4i", 0.3203, 0, 0.8793]}, "method": {"name": "DD-RSH-CAM supercell at one k-point, with the atoms held where r²SCAN left them after a search in PBEsol, and corrected for its size", "program": "VASP 6.6.1, with our DFT code for the band gap and the permittivities, and pydefect 0.10.1 for the correction", "known_error": "Seven anion vacancies' levels were 0.2 eV from measured ones on average."}, "notes": ["A charge more negative than −2 would be unusual for this defect, and isn't counted.", "Only the nearest neighbours are listed, so longer bonds may be left out.", "In our tests on nine oxides of Zn, Cd or main-group metals, DD-RSH-CAM's gap was always wider than the measured one, by 0.7 eV on average. So this gap may be too wide, and levels may lie nearer one edge or both than is given.", "The remaining notes are on the crystal's structure and ground state.", "The gap in r²SCAN is typically 20 to 30% too narrow, by our tests."], "caution": "Some of these results are doubtful; see the notes after them.", "values": {"host_band_gap_eV": 9.9, "stable_charges": [2, 0, -2], "further_charges_may_be_stable": true, "transition_levels": [{"charges": "+2/0", "above_valence_band_eV": 4.65, "below_conduction_band_eV": 5.25}, {"charges": "0/-2", "above_valence_band_eV": 8.71, "below_conduction_band_eV": 1.19}]}, "structure": {"cell": {"a": 7.902, "b": 4.974, "c": 7.658, "beta": 94.73}, "sites": [["Ba", "2a", 0, 0, 0], ["Si", "2c", 0, 0, 0.5], ["P", "4i", 0.3658, 0, 0.6909], ["O", "4i", 0.2171, 0, 0.5524], ["O", "4i", 0.3203, 0, 0.8793], ["O", "8j", 0.0233, 0.2478, 0.3348]], "relaxed_in": "r²SCAN", "starting_structure": "a calculated one from the Open Quantum Materials Database"}, "ground_state": {"method": "r²SCAN", "program": "our DFT code", "energy_above_hull_meV_per_atom": 0, "magnetic_order": "none"}, "notes_on_the_results": {"notes": ["Charges from +2 to −4 were calculated, in a supercell of 96 atoms whose images lie 10.5 Å apart. There, at one mean-value k-point, away from Γ, VASP relaxed 17 defect structures with PBEsol, and then, with r²SCAN, the best at each charge that the defect held. A relaxation stops, often at its first step in the second functional, once it is predicted to gain under 4 meV more in the first or 8 meV in the second, and that gain is counted. One that runs out of steps may have up to 50 meV left. The size correction (after Kumagai and Oba) uses a static permittivity of 7.1 to 9.3 by axis. Of three sites it is on the one that is lowest at a charge of +2, by 1.06 and 1.15 eV in PBEsol. Its other charges were started only there, and on another site its levels may differ.", "VASP then ran DD-RSH-CAM on seven of the defect's structures and on the perfect cell, with the atoms held. Those are the states that were stable in r²SCAN or might become so, and the hybrid hasn't tested any other charge. The valence-band top is the perfect cell's highest level, moved by r²SCAN's step from its k-point to the true top, and the gap of 9.9 eV is DD-RSH-CAM's by our DFT code. DD-RSH-CAM's share of exact exchange falls from 100% at short range to 37% at long range, which is the inverse of the crystal's electronic permittivity, and is half way between at 0.3 Å.", "As the Fermi level rises through the gap, the defect's charge seems to go from +2 to 0, then −2, then −4. (+2/0) lies 4.65 eV above the valence-band top and 5.25 eV below the conduction-band bottom. It takes more than one electron at once (negative U), and there the charge +1 lies 0.61 eV higher. (0/−2) lies 8.71 eV above the valence-band top and 1.19 eV below the conduction-band bottom. It takes more than one electron at once, but there the charge −1 lies 0.05 eV higher, so near that a negative U isn't shown. (−2/−4) isn't settled, and came out 9.64 eV above the valence-band top and 0.26 eV below the conduction-band bottom. It takes more than one electron at once, but there the charge −3 lies 0.07 eV higher, so near that a negative U isn't shown.", "Counting from the valence-band top, the study from r²SCAN's energies, in HSE06's gap of 7.4 eV, has (+2/0) at 2.60 eV; (0/−2) at 6.82 eV. That puts (+2/0) 4.79 eV and (0/−2) 0.58 eV below HSE06's conduction-band bottom.", "At a charge of +2, its nearest P (at first 1.52 Å away) moves about 0.9 Å outwards. At a charge of 0, its nearest P (at first 1.52 Å away) moves about 0.15 Å inwards. At a charge of −2, one P atom nearby moves 1.0 Å, and then has 2 O at 1.62 to 1.65 Å. At a charge of −4, one P atom nearby moves 1.3 Å, into the empty site, and then has 1 O at 1.74 Å.", "At a charge of −4, DD-RSH-CAM leaves a force of 1.6 eV/Å, net of any in the perfect cell, on an atom, so that state might gain up to some tenths of an eV by relaxing.", "That near the conduction-band bottom, and at so high a charge, (−2/−4) may not lie in the gap at all, given the error of the correction for the cell's size. At a charge of −4 the defect has more electrons than its kind usually holds. The extra electrons may be trapped on the host's atoms beside it, and no run shows whether they would be lower if trapped far away."]}, "run_times": {"this_property": ["Our DFT code, r²SCAN DFPT permittivity and Born charges with their ground state (12 atoms, 64 k-points, further k-points of its own for the field's response): 9 s on 16 vCPUs (AMD EPYC).", "Our DFT code, RPA@r²SCAN dielectric matrix at one q-point with its ground state (12 atoms, 3 k-points, 1,346 empty bands, 150 eV screening cutoff): 17 s on 16 vCPUs (AMD EPYC).", "Our DFT code, DD-RSH-CAM single point (12 atoms, 36 k-points): 27 s on 16 vCPUs (AMD EPYC).", "Our DFT code, DD-RSH-CAM's screened stand-in single point with band energies (12 atoms, 36 k-points, bands at 2 k-points): 41 s on 16 vCPUs (AMD EPYC).", "Our DFT code, r²SCAN single point (12 atoms, 64 k-points): 7 s on 4 vCPUs (AMD EPYC).", "Our DFT code, HSE06 single point with band energies (12 atoms, 36 k-points, bands at 2 k-points): 30 s on 16 vCPUs (AMD EPYC).", "Our DFT code, r²SCAN single point with band energies (12 atoms, 147 k-points, bands at 4 k-points): 12 s on 4 vCPUs (AMD EPYC).", "Our DFT code, r²SCAN DFPT Γ-point phonons, permittivity and Born charges with their ground state (12 atoms, 64 k-points, further k-points of its own for the field's response): 18 s on 16 vCPUs (AMD EPYC).", "pydefect, finite-size charge corrections, 26 runs: 2 to 5 s each on 4 vCPUs, summing to 69 s.", "Its runs, timed or not, include those on the perfect crystal, and the semilocal search for the defect's structures."]}}